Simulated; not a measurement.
{"formula": "YbAl2", "space_group": "Fd-3m", "property": "cell", "units": {"volume": "Å³ per atom", "a": "Å"}, "notes": ["A calculated cell leaves out zero-point and thermal expansion, unless its method names them.", "The starting structure is a calculated one from the Materials Project, with 6 atoms in the primitive cell.", "A method without structure_from relaxed the crystal itself. Its time sums all of its runs on this crystal, with any search of magnetic orders. A method with structure_from starts from that ground state, whose runs its time leaves out, and so does one with relaxed_again_from, which then relaxes the crystal by its own method. Runs on elements and free atoms, which many crystals share, are mostly left out too. Machines differ, so like runs' times can differ severalfold. K-points are counted before symmetry."], "calculated": {"learned potentials": [{"method": "MACE-MPA-0 (a learned potential that was trained on PBE), at its own relaxed structure and not DFT's", "program": "UPET 0.3.1; MACE 0.3.16; ASE 3.30", "calculation": "a look by learned potentials", "values": {"volume": 20.7}, "vCPU_hours": 0.32, "longest_run": "The learned potentials MACE-MPA-0, PET-OMat and PET-OMATPES, relaxation in each (14 atoms): 40 s on 4 vCPUs (AMD EPYC)", "time_is_shared_with": ["PET-OMATPES", "PET-OMat"]}, {"method": "PET-OMat (a learned potential that was trained on PBE), at its own relaxed structure and not DFT's", "program": "UPET 0.3.1; MACE 0.3.16; ASE 3.30", "calculation": "a look by learned potentials", "values": {"volume": 19.63}, "vCPU_hours": 0.32, "longest_run": "The learned potentials MACE-MPA-0, PET-OMat and PET-OMATPES, relaxation in each (14 atoms): 40 s on 4 vCPUs (AMD EPYC)", "time_is_shared_with": ["PET-OMATPES", "MACE-MPA-0"]}, {"method": "PET-OMATPES (a learned potential that was trained on r²SCAN), at its own relaxed structure and not DFT's", "program": "UPET 0.3.1; MACE 0.3.16; ASE 3.30", "calculation": "a look by learned potentials", "values": {"volume": 19.67}, "vCPU_hours": 0.32, "longest_run": "The learned potentials MACE-MPA-0, PET-OMat and PET-OMATPES, relaxation in each (14 atoms): 40 s on 4 vCPUs (AMD EPYC)", "time_is_shared_with": ["PET-OMat", "MACE-MPA-0"]}], "the local density approximation": [{"method": "LDA", "program": "our DFT code", "values": {"volume": 18.99, "a": 7.696}, "vCPU_hours": 0.27, "longest_run": "Our DFT code, LDA single point (12 atoms, 216 k-points, spin-polarised, light settings): 56 s on 4 vCPUs (Intel Xeon)"}], "GGAs": [{"method": "AM05", "program": "VASP 6.6.1", "values": {"volume": 19.62, "a": 7.78}}, {"method": "BLYP", "program": "our DFT code", "values": {"volume": 21.27, "a": 7.992}, "vCPU_hours": 0.22, "longest_run": "Our DFT code, BLYP single point (12 atoms, 216 k-points, spin-polarised, light settings): 68 s on 4 vCPUs (Intel Xeon)"}, {"method": "PBE", "program": "VASP 6.6.1", "values": {"volume": 20.3, "a": 7.869}}, {"method": "PBE", "program": "our DFT code", "values": {"volume": 20.38, "a": 7.879}, "vCPU_hours": 0.17, "longest_run": "Our DFT code, PBE single point (6 atoms, 7×7×7 k-mesh, spin-polarised, light settings): 36 s on 4 vCPUs (Intel Xeon)"}, {"method": "PBEsol", "program": "our DFT code", "notes": ["PBEsol puts Yb's filled 4f levels too high, which narrows the gap of a compound of divalent Yb or closes it, and its volume can be 10% too small."], "values": {"volume": 19.68, "a": 7.788}, "vCPU_hours": 0.18, "longest_run": "Our DFT code, PBEsol single point (12 atoms, 256 k-points, spin-polarised, light settings): 42 s on 4 vCPUs (Intel Xeon)"}, {"method": "PBEsol", "program": "VASP 6.6.1", "values": {"volume": 19.67, "a": 7.787}}, {"method": "revPBE", "program": "our DFT code", "values": {"volume": 20.87, "a": 7.942}, "vCPU_hours": 0.18, "longest_run": "Our DFT code, revPBE single point (12 atoms, 216 k-points, spin-polarised, light settings): 24 s on 4 vCPUs (AMD EPYC)"}, {"method": "RPBE", "program": "our DFT code", "values": {"volume": 21.04, "a": 7.963}, "vCPU_hours": 0.22, "longest_run": "Our DFT code, RPBE single point (12 atoms, 216 k-points, spin-polarised, light settings): 41 s on 4 vCPUs (AMD EPYC)"}], "GGAs with dispersion forces": [{"method": "BEEF-vdW", "program": "VASP 6.6.1", "values": {"volume": 20.41, "a": 7.883}}, {"method": "optB86b-vdW", "program": "VASP 6.6.1", "values": {"volume": 19.93, "a": 7.821}}, {"method": "optB88-vdW", "program": "VASP 6.6.1", "values": {"volume": 20.18, "a": 7.854}}, {"method": "PBE+D3", "program": "our DFT code", "values": {"volume": 19.48, "a": 7.762}, "vCPU_hours": 0.21, "longest_run": "Our DFT code, PBE+D3 single point (12 atoms, 216 k-points, spin-polarised, light settings): 57 s on 4 vCPUs (Intel Xeon)"}, {"method": "rev-vdW-DF2", "program": "VASP 6.6.1", "values": {"volume": 20.0, "a": 7.83}}, {"method": "revPBE+D3", "program": "our DFT code", "values": {"volume": 19.21, "a": 7.725}, "vCPU_hours": 0.25, "longest_run": "Our DFT code, revPBE+D3 single point (12 atoms, 256 k-points, spin-polarised, light settings): 40 s on 4 vCPUs (Intel Xeon)"}, {"method": "rVV10", "program": "VASP 6.6.1", "values": {"volume": 20.11, "a": 7.845}}, {"method": "vdW-DF-cx", "program": "VASP 6.6.1", "values": {"volume": 19.83, "a": 7.807}}, {"method": "vdW-DF2", "program": "VASP 6.6.1", "values": {"volume": 21.02, "a": 7.96}}, {"method": "vdW-DF3-opt2", "program": "VASP 6.6.1", "values": {"volume": 19.93, "a": 7.821}}], "meta-GGAs": [{"method": "LAK", "program": "VASP 6.6.1", "values": {"volume": 20.25, "a": 7.862}}, {"method": "MS2", "program": "VASP 6.6.1", "values": {"volume": 19.68, "a": 7.788}}, {"method": "OFR2", "program": "VASP 6.6.1", "values": {"volume": 19.56, "a": 7.772}}, {"method": "r²SCAN", "program": "our DFT code", "values": {"volume": 19.97, "a": 7.826}, "vCPU_hours": 0.33, "longest_run": "Our DFT code, r²SCAN single point (12 atoms, 216 k-points, spin-polarised, light settings): 22 s on 16 vCPUs (AMD EPYC)"}, {"method": "r²SCAN", "program": "VASP 6.6.1", "values": {"volume": 19.89, "a": 7.816}}, {"method": "r²SCAN", "program": "ABINIT 10.8.3", "values": {"volume": 20.01, "a": 7.83}}, {"method": "r²SCAN+D3", "program": "our DFT code", "values": {"volume": 19.58, "a": 7.775}, "vCPU_hours": 0.49, "longest_run": "Our DFT code, r²SCAN+D3 relaxation (6 atoms, 7×7×7 k-mesh, 5 steps): 44 s on 4 vCPUs (Intel Xeon)"}, {"method": "r²SCAN+D4", "program": "our DFT code", "values": {"volume": 19.75, "a": 7.797}, "vCPU_hours": 0.47, "longest_run": "Our DFT code, r²SCAN+D4 single point (6 atoms, 4×4×4 k-mesh, spin-polarised): 36 s on 4 vCPUs (Intel Xeon)"}, {"method": "r²SCAN+rVV10", "program": "our DFT code", "values": {"volume": 19.78, "a": 7.801}, "vCPU_hours": 1.7, "longest_run": "Our DFT code, r²SCAN+rVV10 relaxation (6 atoms, 7×7×7 k-mesh, spin-polarised, 5 steps): 80 s on 16 vCPUs (Intel Xeon)"}, {"method": "r²SCAN-L", "program": "VASP 6.6.1", "values": {"volume": 19.71, "a": 7.792}}], "hybrid functionals": [{"method": "B3LYP", "program": "our DFT code", "values": {"volume": 21.58, "a": 8.03}, "vCPU_hours": 0.94, "longest_run": "Our DFT code, B3LYP relaxation (6 atoms, 5×5×5 k-mesh, 5 steps): 2.3 min on 16 vCPUs (Intel Xeon)"}, {"method": "HSE06", "program": "our DFT code", "values": {"volume": 21.12, "a": 7.974}, "vCPU_hours": 0.72, "longest_run": "Our DFT code, HSE06 relaxation (6 atoms, 5×5×5 k-mesh, 4 steps): 81 s on 16 vCPUs (Intel Xeon)"}, {"method": "HSE06+D3", "program": "our DFT code", "values": {"volume": 19.78, "a": 7.801}, "vCPU_hours": 2.0, "longest_run": "Our DFT code, r²SCAN+rVV10 relaxation (6 atoms, 7×7×7 k-mesh, spin-polarised, 5 steps): 80 s on 16 vCPUs (Intel Xeon)"}, {"method": "HSEsol", "program": "our DFT code", "values": {"volume": 20.55, "a": 7.901}, "vCPU_hours": 1.0, "longest_run": "Our DFT code, HSEsol relaxation (6 atoms, 5×5×5 k-mesh, 4 steps): 2.5 min on 16 vCPUs (Intel Xeon)"}, {"method": "PBE0", "program": "our DFT code", "values": {"volume": 21.05, "a": 7.964}, "vCPU_hours": 0.86, "longest_run": "Our DFT code, PBE0 relaxation (6 atoms, 5×5×5 k-mesh, 4 steps): 2.0 min on 16 vCPUs (Intel Xeon)"}, {"method": "r²SCAN0", "program": "our DFT code", "values": {"volume": 20.82, "a": 7.935}, "vCPU_hours": 0.68, "longest_run": "Our DFT code, r²SCAN0 relaxation (6 atoms, 5×5×5 k-mesh, 4 steps): 77 s on 16 vCPUs (AMD EPYC)"}, {"method": "r²SCANh", "program": "our DFT code", "values": {"volume": 20.33, "a": 7.872}, "vCPU_hours": 0.71, "longest_run": "Our DFT code, r²SCANh relaxation (6 atoms, 5×5×5 k-mesh, 4 steps): 83 s on 16 vCPUs (Intel Xeon)"}]}, "without_a_value": [{"methods": ["SCAN in VASP"], "why": "It gave no result. The structure did not settle into a minimum."}, {"methods": ["revTPSS in VASP"], "why": "It gave no result. The electrons did not reach self-consistency."}]}